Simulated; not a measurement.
{"formula": "Ba4Mn3ZrO12", "space_group": "R-3m", "property": "lattice thermal conductivity", "of": {"temperature_K": 300}, "method": {"name": "the phonons' Boltzmann equation with three-phonon, four-phonon and isotope scattering but none by spins, and wave-like tunnelling between branches, on forces from r²SCAN+U", "program": "The DFT code, phono3py 4.13 and FourPhonon 1.3, with our own scripts for the force constants", "known_error": "In our test of r²SCAN near 300 K on 44 crystals that are bonded in three dimensions, it lay typically 13% above single crystals' measured values and 50% above polycrystals', and one in ten was off by a factor of 2. None of those was a metal or a magnet, or held hydrogen."}, "notes": ["The crystal is taken as perfectly ordered, and any mixing of its elements on one kind of site, as in a solid solution, would usually lower the conductivity, and greatly if their masses differ widely.", "The conductivity is a mean over directions, for the perfect lattice as it is at 0 K, whether or not that survives to this temperature.", "The force constants were fitted to the forces in 36 randomly displaced supercells, with Born charges found by perturbation theory with PBEsol+U, on the crystal as relaxed in that, with a U of 3.9 eV on Mn.", "The forces are those of the antiferromagnetic state that was calculated, at 0 K. Heat that the spins carry is left out, and so is their scattering of phonons. That scattering would lower the lattice's part, above all where the spins are disordered. In our test at 300 K, MnF₂, MnO and MnTe, and NiO and Fe₂O₃ with a U, came out at 0.7 to 1.4 times their measured conductivities, but Cr₂O₃ at 3.4 times.", "The strongest bonds set the cubic forces' share, which says little of a loosely held atom.", "The carriers' medians are weighted by the heat that each mode carries, and that of the free path needn't be the product of the other two. These medians follow whichever modes still carry the heat, so more scattering can raise them.", "Branches are counted from the lowest at each wavevector.", "The phonons' mesh has 441 wavevectors, and a listed mode's share of the heat is that of all its equivalent wavevectors together. The modes nearest Γ also stand for the longer waves that the mesh misses, so their shares, and those of the lowest frequencies, depend on the mesh.", "Tunnelling between branches is in the conductivity, and is left out of the shares of the heat and of the medians.", "An element's sites are numbered in the order in which the structure lists them.", "The heat capacity and the diffusivity too are the vibrations' alone.", "Wavevectors q are in the reciprocal axes of the conventional cell.", "The remaining notes are on the crystal's structure and ground state.", "In our tests on oxides, the gap in r²SCAN with a U missed measured ones by 0.5 eV on average, and was about as often too wide as too narrow.", "r²SCAN+U can choose the wrong magnetic order, or give one to a crystal that really has none."], "values": {"conductivity_W_per_m_K": 5.4, "conductivity_by_axis_W_per_m_K": {"a": 5.3, "b": 5.3, "c": 5.7}, "isotopically_pure_conductivity_W_per_m_K": 5.5, "conductivity_in_100_nm_grains_W_per_m_K": 3.8, "conductivity_by_axis_within_one_100_nm_grain_W_per_m_K": {"a": 3.6, "b": 3.6, "c": 4.3}, "frequency_below_which_heat_is_carried_in_100_nm_grains_cm-1": {"50%": 88, "90%": 307}, "percent_of_heat_by_the_lowest_three_branches_in_100_nm_grains": 45, "lattice_thermal_diffusivity_mm2_per_s": 2.2, "isochoric_heat_capacity_MJ_per_m3_K": 2.45, "heat_carriers": {"median_free_path_nm": 34, "median_speed_km_per_s": 3.0, "median_lifetime_ps": 12, "percent_of_heat_capacity_that_carries_half_the_heat": 0.8}, "frequency_below_which_heat_is_carried_cm-1": {"50%": 62, "90%": 263}, "percent_of_heat_by_frequency_cm-1": {"0 to 50": 27, "50 to 100": 40, "100 to 150": 8, "150 to 200": 8, "200 to 250": 5, "250 to 300": 4, "300 to 350": 2, "350 to 400": 2, "over 400": 4}, "percent_of_heat_by_branch": {"1": 17, "2": 19, "3": 25, "4": 2, "5": 2, "6": 1, "7 to 60": 34}, "modes_that_carry_the_most_heat": [{"branch": 3, "at": "q = (1/7, 0, 0)", "equivalent_wavevectors": 6, "frequency_cm-1": 57, "speed_km_per_s": 5.5, "lifetime_ps": 24, "percent_of_heat": 6.5}, {"branch": 3, "at": "q = (0, 1/7, 1/3)", "equivalent_wavevectors": 6, "frequency_cm-1": 60, "speed_km_per_s": 5.4, "lifetime_ps": 19, "percent_of_heat": 4.3}, {"branch": 3, "at": "q = (1/7, 0, 1/3)", "equivalent_wavevectors": 6, "frequency_cm-1": 60, "speed_km_per_s": 5.3, "lifetime_ps": 19, "percent_of_heat": 4.2}, {"branch": 3, "at": "q = (0, 0, 1/3)", "equivalent_wavevectors": 2, "frequency_cm-1": 26, "speed_km_per_s": 6.5, "lifetime_ps": 90, "percent_of_heat": 3.8}, {"branch": 2, "at": "q = (1/7, 0, 0)", "equivalent_wavevectors": 6, "frequency_cm-1": 34, "speed_km_per_s": 3.3, "lifetime_ps": 35, "percent_of_heat": 3.5}, {"branch": 2, "at": "q = (1/7, 0, 1/3)", "equivalent_wavevectors": 6, "frequency_cm-1": 35, "speed_km_per_s": 3.3, "lifetime_ps": 29, "percent_of_heat": 2.4}, {"branch": 1, "at": "q = (1/7, 0, 1/3)", "equivalent_wavevectors": 6, "frequency_cm-1": 34, "speed_km_per_s": 3.5, "lifetime_ps": 24, "percent_of_heat": 2.3}, {"branch": 1, "at": "q = (0, 1/7, 1/3)", "equivalent_wavevectors": 6, "frequency_cm-1": 33, "speed_km_per_s": 3.5, "lifetime_ps": 24, "percent_of_heat": 2.3}], "heat_capacity_weighted_anharmonic_linewidth_percent_of_frequency": 1.4, "cubic_forces_at_classical_thermal_displacements_percent_of_harmonic": 14, "four_phonon_percent_of_heat_carrying_phonons_scattering": 7, "tunnelling_percent_of_conductivity": 7}, "structure": {"cell": {"a": 5.742, "c": 28.176}, "sites": [["Ba", "6c", 0, 0, 0.2147], ["Ba", "6c", 0, 0, 0.3705], ["Mn", "3a", 0, 0, 0], ["Mn", "6c", 0, 0, 0.0887], ["Zr", "3b", 0, 0, 0.5], ["O", "18h", 0.1466, 0.8534, 0.9569], ["O", "18h", 0.1606, 0.8394, 0.1245]], "relaxed_in": "r²SCAN+U (U = 1.7 eV on Mn)", "starting_structure": "a calculated one from the Open Quantum Materials Database"}, "ground_state": {"method": "r²SCAN+U", "program": "dft", "energy_above_hull_meV_per_atom": 0, "magnetic_order": "antiferromagnetic"}, "notes_on_the_results": {"notes": ["The conductivity would be 7% higher without four-phonon scattering, and 1% lower in the relaxation-time approximation.", "Our own correction for the longest sound waves, which phono3py's mesh samples poorly, gives 12% of the conductivity.", "The grains' walls are taken to scatter every phonon. The conductivity in grains includes 0.39 W/(m K) of tunnelling, which was calculated again with the walls' scattering added to the modes' widths. The values by axis within one grain include tunnelling.", "Tunnelling isn't calculated again for the mean values without four-phonon scattering and with one isotope of each element, but is held at 0.39 W/(m K).", "By the fitted force constants, the lowest optical mode at Γ is 90 cm⁻¹, moving the atoms mostly perpendicular to c, with 82% of its kinetic energy on Ba (57% on Ba2 and 25% on Ba1); and the lowest mode of the waves that double the cell, at q = (0, 0, 3/2), is 45 cm⁻¹, moving the atoms mostly perpendicular to c, with 51% of its kinetic energy on Ba (45% on Ba1), 21% on O (17% on O2), 16% on Zr and 12% on Mn (12% on Mn2). A mode can be low because its atoms are heavy, so these shares needn't show which atom is held most loosely.", "A separate calculation of its harmonic spectrum, by frozen waves, found no imaginary mode at its own wavevectors."]}, "run_times": {"this_property": ["Drawing of randomly displaced supercells: 3 s on 4 vCPUs (AMD EPYC).", "r²SCAN+U single point, 40 runs (spin-polarised): from 32 s (120 atoms, 3 k-points) to 2.3 min (200 atoms, 4 k-points) on 16 vCPUs, summing to 53 min.", "PBEsol+U single point (40 atoms, 16 k-points, spin-polarised): 19 s on 4 vCPUs (AMD EPYC).", "PBEsol+U single point (40 atoms, 100 k-points, spin-polarised): 15 s on 16 vCPUs (AMD EPYC).", "PBEsol+U relaxation (40 atoms, 16 k-points, spin-polarised, 6 steps): 16 s on 16 vCPUs (AMD EPYC).", "PBEsol+U single point with band energies, 2 runs (40 atoms, 100 k-points, spin-polarised): 25 s (bands at 22 k-points) and 32 s (bands at 35 k-points) on 16 vCPUs (AMD EPYC).", "PBEsol+U DFPT permittivity and Born charges with their ground state (40 atoms, 49 k-points, further k-points of its own for the field's response, spin-polarised): 2.1 min on 16 vCPUs (AMD EPYC).", "phono3py and FourPhonon, phonon Boltzmann transport with three-phonon scattering and randomly sampled four-phonon processes, after a fit of force constants to given forces (20 atoms, 441 three-phonon q-points): 6.8 min on 16 vCPUs (AMD EPYC).", "Together these used 17 vCPU-hours."]}}